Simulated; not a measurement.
{"guest": "Sc", "face": "CsCl-type RuSi(110)", "about": "Sc in place of Ru, from the face inwards. That bears on whether it gathers at the face of a growing film of RuSi, or is buried in it. The face was cut from the crystal with a = 2.93 Å, with Ru and Si outermost.", "method": "Plane-wave PAW DFT in VASP 6.6.1, with its usual datasets at 450 eV. rev-vdW-DF2 made the structures, from the proposals of the learned potential PET-MAD. RPBE, BEEF-vdW and r²SCAN+rVV10 are single points on those, with all lengths scaled to each one's own lattice. The face is an ideal one, in a small cell with no other defect, and energies are electronic unless they say otherwise. The slab is Ru36Si36, 10.4 Å thick with its lowest 24 atoms held, in a cell of 0.73 nm² by 23.9 Å. Its k-mesh is 3×3 for structures and 4×4 shifted for energies, which are extrapolated from a Gaussian smearing of 0.2 eV, and have a dipole correction. The slab's runs have no spin, and each state was tested for a magnet from one start in rev-vdW-DF2. Against rev-vdW-DF2's, lengths are +0.6% in RPBE, +0.3% in BEEF-vdW, -0.6% in r²SCAN+rVV10. The guest is counted from solid Sc, and the atom that it replaces from solid Ru, which needn't be in equilibrium with this compound.", "search": "One Ru atom was replaced in each of 3 of its planes. At each site, PET-MAD relaxed 32 starts up to 1.5 Å off the site, and DFT the lowest one or two that stayed within 2.4 Å of it and left the other atoms on theirs. Any structure in which whole planes of the film had slid was set aside, even if lower, since these values are for the unfaulted film. The guest may be lower between the atoms, on top of the face, or where a neighbour has filled the site, none of which is sought here, and nor is any barrier.", "known_errors": ["Our check against measurements, mostly quoted ones, had only lone atoms in pure metals, with no halogen and only two on a lattice site. It added the interstitials' zero-point energies. For the deepest H's energy against the enthalpy of solution in the bulk, in 14 cases (H), rev-vdW-DF2 was off by a mean 0.11 eV (24% of their mean size), and by 21% in the changes between them, which met our mark. The first figure is 42% in RPBE, 52% in BEEF-vdW and 23% in r²SCAN+rVV10. For the face's state against the deepest, beside the enthalpy of segregation, in 15 cases (C, S, Si and H), rev-vdW-DF2 was off by a mean 0.29 eV (23% of their mean size), and by 56% in the changes between them, which missed our mark. The first figure is 25% in RPBE, 25% in BEEF-vdW and 30% in r²SCAN+rVV10. Those on a lattice site were off by 0.70 eV (50%) and 0.75 eV (79%), against measurements that we had marked beforehand as weak.", "In random samples, the differences between a case's states and tops moved by a mean 0.01 eV (1% of their mean size) and at most 0.10 eV, in 174 cases, with two more k-points each way in rev-vdW-DF2. Lone atoms' formation energies then moved by a mean 0.01 eV (1% of their mean size) and at most 0.14 eV, in 171 cases. The Bader charges' grid wasn't tested.", "Our DFT code, a second code with its own datasets, differed on the energies between states and tops by a mean 0.02 eV (1% of their mean size) and at most 0.14 eV, in 122 cases, and in r²SCAN+rVV10 by a mean 0.02 eV (1% of their mean size) and at most 0.15 eV, in 122 cases. It didn't repeat the formation energies.", "On lattice sites, a larger slab moved those differences in rev-vdW-DF2 by a mean 0.11 eV (13% of their mean size) and at most 0.53 eV, in 18 cases, and the formation energies by a mean 0.09 eV (5% of their mean size) and at most 0.59 eV, in 20 cases.", "Between the atoms, a larger slab moved those differences in rev-vdW-DF2 by a mean 0.08 eV (4% of their mean size) and at most 0.37 eV, in 9 cases, and the formation energies by a mean 0.05 eV (4% of their mean size) and at most 0.20 eV, in 9 cases.", "With three times the starts, on the same potential, 1 of 119 states and 1 of 15 tops were new or over 0.05 eV lower."], "sites": [{"site_under_the_outermost_atoms_Å": 0.2, "the_guest_lies": "in the site", "formation_energy_eV": {"rev-vdW-DF2": -0.92, "RPBE": -0.69, "BEEF-vdW": -0.69, "r²SCAN+rVV10": -0.86, "range": "0.23 eV, 29% of their mean size", "signs": "agree"}, "energy_over_that_at_4.2_Å_eV": {"rev-vdW-DF2": -2.12, "RPBE": -2.1, "BEEF-vdW": -2.05, "r²SCAN+rVV10": -2.53, "range": "0.48 eV, 22% of their mean size", "signs": "agree"}, "in_rev-vdW-DF2": {"move_off_the_site_Å": 0.5, "height_over_the_clean_face's_outermost_atoms_Å": 0.33, "nearest_neighbours_Å": {"Si": [2.72, 2.72, 2.81, 2.81, 2.84, 2.84], "Ru": [2.97, 2.97, 3.21, 3.21]}, "bader_charge_e": 1.4, "largest_move_of_a_film_atom_Å": 0.27, "it_and_its_neighbours_Å": "Sc 0.00 0.00 0.33; Si -1.44 -2.30 0.10; Si 1.44 2.30 0.10; Si 2.66 -0.84 0.00; Si -2.66 0.85 0.00; Si -0.49 1.40 -2.09; Si 0.49 -1.40 -2.09; Ru -1.03 2.74 -0.16; Ru 1.03 -2.74 -0.16; Ru 1.86 0.64 -2.20; Ru -1.86 -0.64 -2.20"}}, {"site_under_the_outermost_atoms_Å": 2.2, "the_guest_lies": "in the site", "formation_energy_eV": {"rev-vdW-DF2": 0.53, "RPBE": 0.8, "BEEF-vdW": 0.74, "r²SCAN+rVV10": 0.9, "range": "0.37 eV, 50% of their mean size", "signs": "agree"}, "energy_over_that_at_4.2_Å_eV": {"rev-vdW-DF2": -0.67, "RPBE": -0.61, "BEEF-vdW": -0.61, "r²SCAN+rVV10": -0.77, "range": "0.16 eV, 24% of their mean size", "signs": "agree"}, "in_rev-vdW-DF2": {"move_off_the_site_Å": 0.3, "height_over_the_clean_face's_outermost_atoms_Å": -1.91, "nearest_neighbours_Å": {"Ru": [2.61, 2.61, 2.92, 2.92, 3.07, 3.07], "Si": [2.65, 2.65, 2.67, 2.67, 2.77, 2.77, 2.82, 2.82]}, "bader_charge_e": 1.31, "largest_move_of_a_film_atom_Å": 0.42, "it_and_its_neighbours_Å": "Sc 0.00 0.00 -1.91; Ru -1.86 -0.66 -0.19; Ru 1.86 0.66 -0.19; Si -1.50 -2.18 -2.12; Si 1.50 2.18 -2.12; Si -2.56 0.74 -2.11; Si 2.56 -0.74 -2.11; Si -0.50 1.39 -4.24; Si 0.50 -1.39 -4.24; Si 0.60 -1.62 0.33; Si -0.60 1.62 0.33; Ru 0.98 -2.73 -2.20; Ru -0.98 2.73 -2.19; Ru 1.91 0.68 -4.20; Ru -1.91 -0.68 -4.20"}}, {"site_under_the_outermost_atoms_Å": 4.2, "the_guest_lies": "in the site", "formation_energy_eV": {"rev-vdW-DF2": 1.2, "RPBE": 1.41, "BEEF-vdW": 1.36, "r²SCAN+rVV10": 1.67, "range": "0.47 eV, 33% of their mean size", "signs": "agree"}, "in_rev-vdW-DF2": {"move_off_the_site_Å": 0.09, "height_over_the_clean_face's_outermost_atoms_Å": -4.15, "nearest_neighbours_Å": {"Si": [2.64, 2.64, 2.66, 2.66, 2.69, 2.69, 2.69, 2.69], "Ru": [2.8, 2.8, 2.91, 2.91, 2.95, 2.95]}, "bader_charge_e": 1.28, "largest_move_of_a_film_atom_Å": 0.18, "it_and_its_neighbours_Å": "Sc 0.00 0.00 -4.15; Si -1.51 -2.17 -4.19; Si 1.51 2.17 -4.19; Si -2.56 0.73 -4.19; Si 2.56 -0.73 -4.19; Si 0.51 -1.44 -6.37; Si -0.51 1.44 -6.37; Si -0.51 1.44 -1.94; Si 0.51 -1.44 -1.94; Ru -1.90 -0.67 -2.21; Ru 1.90 0.67 -2.21; Ru -0.97 2.74 -4.22; Ru 0.98 -2.74 -4.22; Ru -1.93 -0.68 -6.27; Ru 1.93 0.68 -6.27"}}], "run_times": ["rev-vdW-DF2 single points on a crystal at several volumes in VASP, 3 runs (2 atoms): 370 to 442 s each on 16 vCPUs (AMD EPYC).", "RPBE single points on a crystal at several volumes in VASP, 3 runs (2 atoms): 31 to 56 s each on 16 vCPUs (AMD EPYC).", "BEEF-vdW single points on a crystal at several volumes in VASP, 3 runs (2 atoms): 384 to 589 s each on 16 vCPUs (AMD EPYC).", "r²SCAN+rVV10 single points on a crystal at several volumes in VASP, 3 runs (2 atoms): 89 to 231 s each on 16 vCPUs (AMD EPYC).", "a search with the learned potential PET-MAD, 4 runs (72 atoms): 55 to 67 s each on 16 vCPUs (AMD EPYC).", "rev-vdW-DF2 relaxation of a slab in VASP, with the learned potential PET-MAD choosing the steps, 5 runs (72 atoms): 981 to 1,233 s each on 16 vCPUs (AMD EPYC, Intel Xeon).", "rev-vdW-DF2 single point on a slab in VASP, with Bader's charges by critic2, 4 runs (72 atoms): 631 to 984 s each on 16 vCPUs (AMD EPYC, Intel Xeon).", "RPBE, BEEF-vdW and r²SCAN+rVV10 single points on a slab in VASP, 4 runs (72 atoms): 2,846 to 4,302 s each on 16 vCPUs (AMD EPYC, Intel Xeon).", "rev-vdW-DF2 test for spin in VASP, 4 runs (72 atoms): 1,808 to 4,299 s each on 16 vCPUs (AMD EPYC, Intel Xeon)."]}